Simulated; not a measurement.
{"material": "amorphous Si₃₉Ge₂₈S₃₃", "family": "selector and phase-change alloys", "design": {"base": "Si", "second": "Ge", "second_percent": 28, "third": "S", "third_percent": 33, "fourth": null, "fourth_percent": 0}, "nominal_atomic_percent": {"Ge": 28.0, "S": 33.0, "Si": 39.0}, "method": "One cell of this glass, which learned potentials quenched from the melt and DFT then relaxed. One cell's values scatter about the glass's. The melts were cooled under a load, which was chosen to bring six trial glasses near their measured densities. So fast a quench leaves more disorder than a real glass has, and the composition may really crystallise or unmix. VASP then calculated the cells in r²SCAN+rVV10 at one k-point, without spin. A cell counts as relaxed if no force is over 0.15 eV/Å. A learned potential proposes how the ions follow a strain or a field, and directions in which it slides are pinned. That can leave one cell's modulus a fifth too high. The moduli are Voigt's averages, an upper bound. Neighbours are counted within 0.4 Å of the sum of their covalent radii but not across four-membered rings, and their means are over the atoms. The mean bond length averages each kind of bond's median. The formation energy is from the elements' crystals and molecules, whose runs had their own cutoff and k-meshes, with no correction. The electrons' responses are plain r²SCAN's. The spectrum is of independent electrons on a finer mesh, with the empty bands raised by HSE06's shift. Tauc's line is fitted where α is 100,000 to 400,000 per cm. The index is at 1550 nm, from that spectrum alone. The index leaves out the defects' absorption, below the Tauc gap or under 0.25 eV in r²SCAN. A nearly gapless cell's index can be a fifth from the others'.", "check_against_measurements": {"summary": "Against measurements on chalcogenide films and glasses, this method's mean error, and its root-mean-square error in a change, were: density 3% low and 4% (32 cases, and 1 with no value); Young's modulus 14% low and 20% (32 cases); index 7% high and 11% (18 cases); dielectric constant κ 4% high and 24% (8 cases, and 2 with no value); Tauc gap 22% low and 29% (27 cases). Over amorphous materials of all sorts, they were 1% high and 2% for 50 bond lengths, and 1% high and 13% for 53 coordination numbers. Between like materials the Tauc gap did no better than predicting no change. There were too few cases to judge dielectric constant κ. No formation energy or thermal conductivity was compared.", "properties": {"density": {"bar": "met", "least_change_taken_as_resolved": "10%"}, "Young's modulus": {"bar": "missed, with an error in a change of 20%, against a bar of 13% and 44% for predicting no change", "least_change_taken_as_resolved": "22%"}, "refractive index": {"bar": "missed, with an error in a change of 11%, against a bar of 3.5% and 22% for predicting no change", "least_change_taken_as_resolved": "13%"}, "mean bond length": {"bar": "missed, with an error in a change of 2.7% among films, against a bar of 2% and 22% for predicting no change", "least_change_taken_as_resolved": "4%"}, "mean coordination number": {"bar": "missed, with an error in a change of 13% (15% among films), against a bar of 10% and 69% for predicting no change", "least_change_taken_as_resolved": "17%"}}, "failed": {"Tauc gap, between like materials": "an error in a change of 29%, against a bar of 9% and 24% for predicting no change"}}, "atoms_in_the_cell": {"Ge": 28, "S": 33, "Si": 39}, "density_g_per_cm3": 3.011, "youngs_modulus_gpa": 63.866, "mean_coordination": 3.3, "mean_bond_length_angstrom": 2.32, "formation_energy_ev_per_atom": -0.165, "static_dielectric_constant": 11.292, "refractive_index": 3.069, "tauc_gap_ev": 1.494, "bulk_modulus_gpa": 42.43, "shear_modulus_gpa": 25.564, "electronic_dielectric_constant": 8.812, "hse06_gap_between_levels_at_gamma_ev": 0.68, "failures": [], "structure_from_the_learned_potential": {"cubic_cell_side_angstrom": 13.217, "positions_angstrom": {"Ge": [[2.676, 11.874, 1.251], [7.88, 2.14, 0.914], [9.389, 0.07, 10.173], [9.945, 11.79, 4.563], [6.449, 10.447, 2.541], [9.138, 4.182, 6.436], [5.05, 3.506, 12.054], [6.083, 1.437, 8.743], [8.838, 10.087, 3.123], [4.653, 0.039, 0.928], [2.639, 10.498, 3.363], [11.566, 2.058, 12.454], [5.771, 12.833, 3.024], [11.506, 7.84, 4.828], [3.641, 4.244, 10.151], [12.942, 11.417, 11.314], [2.519, 10.407, 5.924], [6.76, 2.153, 10.961], [12.396, 9.586, 3.26], [0.762, 0.174, 1.203], [7.453, 1.313, 3.246], [4.731, 9.111, 3.802], [10.73, 10.075, 1.396], [7.808, 0.341, 12.213], [9.551, 9.384, 10.058], [9.759, 10.43, 6.572], [11.038, 2.032, 3.216], [6.225, 4.141, 0.953]], "S": [[4.662, 12.876, 8.678], [10.861, 4.721, 8.159], [3.913, 3.464, 3.243], [0.529, 2.449, 9.042], [0.085, 11.622, 6.346], [7.453, 10.443, 9.589], [3.115, 10.587, 10.582], [2.945, 6.216, 6.619], [10.641, 12.352, 1.17], [2.704, 0.696, 11.313], [7.537, 7.458, 5.638], [3.93, 6.481, 10.056], [6.468, 11.012, 6.078], [0.263, 4.538, 5.992], [3.421, 2.734, 6.59], [4.319, 0.108, 4.688], [11.501, 1.327, 7.113], [1.388, 6.759, 12.66], [7.611, 6.86, 11.543], [7.752, 7.535, 1.496], [4.236, 8.825, 0.159], [12.314, 9.524, 12.61], [9.059, 5.117, 3.109], [0.46, 5.88, 9.556], [1.19, 1.707, 4.446], [8.537, 3.571, 10.549], [5.119, 8.626, 7.859], [6.611, 2.796, 4.79], [5.976, 5.108, 7.603], [12.785, 9.068, 8.536], [4.264, 6.983, 3.198], [9.232, 9.899, 12.415], [11.346, 6.52, 0.649]], "Si": [[5.97, 8.942, 5.918], [1.177, 4.013, 10.372], [4.473, 6.613, 8.017], [1.225, 8.856, 2.39], [2.137, 7.084, 3.548], [5.978, 10.065, 0.139], [1.873, 7.92, 5.776], [12.973, 0.578, 3.31], [0.821, 5.269, 2.842], [11.776, 10.796, 7.768], [1.664, 2.32, 0.763], [4.795, 3.382, 8.095], [4.568, 2.216, 4.846], [12.329, 5.541, 4.408], [3.652, 1.799, 12.925], [8.142, 0.392, 8.094], [2.744, 10.186, 12.674], [9.229, 8.645, 5.04], [12.326, 11.745, 4.378], [1.824, 3.133, 2.96], [9.403, 0.836, 4.446], [10.233, 2.244, 10.505], [9.421, 1.723, 6.608], [1.001, 8.788, 0.062], [5.838, 12.197, 12.372], [12.772, 5.682, 7.627], [10.519, 4.119, 4.365], [10.223, 2.708, 1.062], [12.91, 7.843, 6.768], [11.645, 2.72, 8.704], [9.868, 5.008, 1.104], [0.247, 3.543, 12.556], [0.048, 5.539, 0.609], [7.651, 8.56, 12.842], [12.167, 12.986, 12.982], [4.171, 12.446, 10.697], [7.838, 5.776, 0.188], [7.874, 11.299, 7.704], [10.963, 11.48, 9.885]]}}, "structure_relaxed_by_dft": {"cubic_cell_side_angstrom": 13.217, "positions_angstrom": {"Ge": [[2.686, 11.834, 1.266], [7.99, 1.915, 0.915], [9.364, 0.074, 10.159], [9.965, 11.802, 4.569], [6.452, 10.426, 2.544], [9.1, 4.269, 6.454], [4.882, 3.456, 11.986], [6.041, 1.468, 8.743], [8.857, 10.109, 3.115], [4.665, 13.213, 0.924], [2.623, 10.517, 3.402], [11.602, 2.06, 12.419], [5.768, 12.804, 3.027], [11.492, 7.829, 4.869], [3.544, 4.279, 10.065], [12.918, 11.376, 11.27], [2.445, 10.469, 5.982], [6.762, 2.112, 11.003], [12.408, 9.575, 3.313], [0.774, 0.146, 1.189], [7.452, 1.273, 3.286], [4.711, 9.128, 3.791], [10.774, 10.12, 1.439], [7.816, 0.236, 12.18], [9.45, 9.407, 10.027], [9.707, 10.444, 6.596], [11.117, 2.051, 3.242], [6.584, 3.939, 0.362]], "S": [[4.639, 12.873, 8.66], [10.83, 4.754, 8.2], [4.001, 3.409, 3.162], [0.5, 2.435, 9.042], [0.073, 11.648, 6.397], [7.33, 10.514, 9.597], [3.101, 10.565, 10.597], [2.992, 6.242, 6.583], [10.637, 12.382, 1.121], [2.713, 0.702, 11.291], [7.493, 7.466, 5.622], [3.921, 6.51, 10.06], [6.43, 11.038, 6.066], [0.243, 4.518, 6.036], [3.422, 2.785, 6.544], [4.341, 0.099, 4.71], [11.465, 1.402, 7.03], [1.395, 6.786, 12.681], [7.74, 6.892, 11.535], [7.723, 7.511, 1.517], [4.233, 8.786, 0.153], [12.3, 9.511, 12.67], [9.03, 5.052, 3.127], [0.429, 5.899, 9.568], [1.256, 1.692, 4.449], [8.529, 3.58, 10.538], [5.121, 8.656, 7.869], [6.66, 2.767, 4.847], [5.994, 5.127, 7.638], [12.735, 9.075, 8.573], [4.247, 6.964, 3.224], [9.204, 9.987, 12.408], [11.365, 6.506, 0.71]], "Si": [[5.94, 8.962, 5.907], [1.113, 4.015, 10.364], [4.472, 6.648, 8.016], [1.233, 8.86, 2.42], [2.13, 7.091, 3.589], [5.961, 10.035, 0.143], [1.833, 7.936, 5.81], [13.026, 0.559, 3.325], [0.855, 5.268, 2.87], [11.734, 10.804, 7.79], [1.656, 2.321, 0.777], [4.783, 3.424, 8.062], [4.606, 2.213, 4.829], [12.346, 5.546, 4.429], [3.622, 1.734, 12.964], [8.105, 0.443, 8.081], [2.744, 10.17, 12.694], [9.2, 8.648, 5.047], [12.368, 11.727, 4.402], [1.872, 3.135, 2.958], [9.429, 0.86, 4.449], [10.232, 2.237, 10.484], [9.362, 1.802, 6.595], [0.993, 8.798, 0.109], [5.815, 12.145, 12.352], [12.741, 5.684, 7.642], [10.536, 4.124, 4.407], [10.283, 2.679, 1.064], [12.886, 7.853, 6.81], [11.617, 2.729, 8.672], [9.927, 4.972, 1.162], [0.269, 3.558, 12.572], [0.084, 5.544, 0.642], [7.687, 8.598, 12.864], [12.195, 12.975, 12.936], [4.169, 12.426, 10.686], [8.001, 5.864, 0.173], [7.797, 11.345, 7.719], [10.907, 11.469, 9.899]]}}, "run_times": ["melt and quench on a learned NEP in LAMMPS, and an anneal on PET-MAD-S 1.6, 6 runs (100 atoms): 884 to 1,025 s each on 4 vCPUs (Intel Xeon).", "r²SCAN+rVV10 relaxation in VASP, 6 runs (100 atoms): 237 to 797 s each on 16 vCPUs (AMD EPYC, Intel Xeon).", "r²SCAN response to a field in VASP, 4 runs (100 atoms): 1,117 to 2,822 s each on 16 vCPUs (AMD EPYC, Intel Xeon).", "r²SCAN+rVV10 force constants in VASP, 4 runs (100 atoms): 296 to 639 s each on 16 vCPUs (AMD EPYC, Intel Xeon).", "r²SCAN+rVV10 elastic constants in VASP, 6 runs (100 atoms): 574 to 985 s each on 16 vCPUs (AMD EPYC, Intel Xeon).", "HSE06 levels in VASP, 4 runs (100 atoms): 82 to 243 s each on 16 vCPUs (AMD EPYC, Intel Xeon).", "r²SCAN optical spectrum in VASP, 4 runs (100 atoms): 415 to 759 s each on 16 vCPUs (AMD EPYC, Intel Xeon)."]}